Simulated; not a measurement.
{"formula": "Li4ZnH6", "space_group": "Cc", "property": "refractive index and optical absorption", "method": {"name": "r²SCAN by independent particles, moved to HSE06's gap, without excitons, local fields, phonons or spin–orbit coupling", "program": "dft", "known_error": "In our tests on 54 crystals with direct gaps over 1.2 eV, it missed the refractive index measured below the gap by 3% on average, while Abbe numbers were about a quarter too high, and absorption near the edge was often only half the measured."}, "notes": ["Coordinates of k are in the reciprocal axes of the conventional cell.", "The remaining notes are on the crystal's structure and ground state.", "The gap in r²SCAN is typically 20 to 30% too narrow, by our tests."], "structure": {"cell": {"a": 9.389, "b": 5.344, "c": 9.477, "beta": 111.46}, "sites": [["Li", "4a", 0, 0.0879, 0], ["Li", "4a", 0.1371, 0.296, 0.3488], ["Li", "4a", 0.318, 0.3775, 0.685], ["Li", "4a", 0.3512, 0.1041, 0.9899], ["Zn", "4a", 0.0719, 0.2234, 0.7508], ["H", "4a", 0.124, 0.4763, 0.6856], ["H", "4a", 0.1392, 0.2541, 0.9335], ["H", "4a", 0.1474, 0.0215, 0.2049], ["H", "4a", 0.3266, 0.2428, 0.5055], ["H", "4a", 0.3881, 0.29, 0.175], ["H", "4a", 0.4525, 0.288, 0.8812]], "relaxed_in": "r²SCAN", "starting_structure": "a calculated one from the Alexandria database"}, "values": {"refractive_index_at_long_wavelengths": 1.79, "electronic_permittivity": 3.2, "refractive_index_at_589_nm": 1.84, "refractive_index_at_589_nm_by_polarisation": {"at 22° from a": 1.82, "at 44° from c": 1.84, "along b": 1.85}, "birefringence_at_long_wavelengths": 0.032, "birefringence_at_589_nm": 0.037, "abbe_number": 23, "onset_of_direct_absorption_at_1_per_μm_eV": 5.52, "onset_above_band_gap_eV": 0.34, "onset_of_direct_absorption_at_10_per_μm_eV": 5.7, "direct_absorption_at_589_nm_per_μm": 0, "efficiency_of_an_ideal_solar_cell_0.5_μm_thick_by_direct_absorption_percent": 0.0}, "ground_state": {"method": "r²SCAN", "program": "dft", "energy_above_hull_meV_per_atom": 29, "magnetic_order": "none"}, "notes_on_the_results": {"notes": ["Every transition is moved up by 0.58 eV, which makes the least direct gap 5.33 eV, as in HSE06. The band gap in HSE06 is 5.18 eV, and without phonons nothing is absorbed between the two.", "The transition across r²SCAN's least direct gap, at a point near k = (0.44, 0.13, −0.22), is weak: its Kane energy 2|p|²/m is 0.09 eV, as a mean over polarisations. The first transition at that point whose mean Kane energy is 1 eV or more lies 0.37 eV higher.", "Some polarisation reaches 1 per μm at 5.46 eV, and at 5.62 eV all of them do, a spread of 0.15 eV. The first polarisation lies at 12° from c and the last at 40° from a, 84° apart.", "Up to 12 eV, the mean ε₂, smoothed by 0.1 eV, has a peak of 7.9 at 6.6 eV.", "The onsets share the error of HSE06's gap. In our tests on crystals other than halides to which it gave 4 to 6 eV, HSE06 missed 14 measured band gaps by 0.4 eV on average, nearly always too narrow, and 28 edges of absorption by as much, either way."]}, "run_times": {"this_property": ["HSE06 single point with band energies (22 atoms, 24 k-points, bands at 7 k-points): 17 s on 16 vCPUs (Intel Xeon).", "r²SCAN single point with independent-particle optics (22 atoms, 81 k-points, 84 bands, k·p interpolation between the k-points): 31 s on 4 vCPUs (Intel Xeon).", "r²SCAN single point with independent-particle optics (22 atoms, 81 k-points, 1 k-point for the optics, 37 empty bands): 27 s on 4 vCPUs (Intel Xeon).", "Together these used 8.4 vCPU-minutes."]}}